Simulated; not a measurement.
{"formula": "Zr4PtCu3", "space_group": "Pmm2", "property": "electric field gradients and quadrupole couplings", "method": {"name": "r²SCAN", "program": "dft", "known_error": "These runs use the DFT code's usual PAW data, as the ground state did."}, "notes": ["The gradients are for atoms at rest. Vzz is the tensor's principal value of largest size. A coupling is the size of eQVzz/h, for the isotope's tabulated quadrupole moment Q (Stone, IAEA, INDC(NDS)-0833, 2021). A site's number counts its element's sites in the structure's order.", "Spin–orbit coupling is left out, which can move the gradients at and beside Pt. In our tests it moved some heavy elements' by next to nothing, and Bi's in Bi₂Se₃ by over half.", "We haven't compared a gradient at Pt with measurement, so the known error doesn't cover it.", "The gradients are those of the magnetic state, whose order, uneven filling of the orbitals or slight distortion can give a site a gradient or an asymmetry that the structure's symmetry forbids. Where it makes a site's atoms differ, the largest is given. An NQR line leaves out the hyperfine field of that order, which would split it."], "caution": "The crystal's structure or ground state is in some doubt; see the notes after the results.", "structure": {"cell": {"a": 3.353, "b": 4.173, "c": 10.296}, "sites": [["Zr", "1a", 0, 0, 0], ["Zr", "1b", 0, 0.5, 0.2856], ["Zr", "1c", 0.5, 0, 0.4918], ["Zr", "1d", 0.5, 0.5, 0.7844], ["Pt", "1a", 0, 0, 0.7208], ["Cu", "1b", 0, 0.5, 0.5578], ["Cu", "1c", 0.5, 0, 0.2143], ["Cu", "1d", 0.5, 0.5, 0.0643]], "relaxed_in": "r²SCAN", "starting_structure": "a calculated one from the Alexandria database"}, "values": {"sites": {"Zr1": {"Vzz_1e21_V_per_m2": -2.37, "asymmetry": 0.51, "isotope": "91Zr", "quadrupole_coupling_size_MHz": 10.1, "highest_NQR_line_MHz": 2.89}, "Zr2": {"Vzz_1e21_V_per_m2": -2.28, "asymmetry": 0.49, "isotope": "91Zr", "quadrupole_coupling_size_MHz": 9.69, "highest_NQR_line_MHz": 2.78}, "Zr3": {"Vzz_1e21_V_per_m2": 2.58, "asymmetry": 0.62, "isotope": "91Zr", "quadrupole_coupling_size_MHz": 11.0, "highest_NQR_line_MHz": 3.1}, "Zr4": {"Vzz_1e21_V_per_m2": -2.57, "asymmetry": 0.41, "isotope": "91Zr", "quadrupole_coupling_size_MHz": 10.9, "highest_NQR_line_MHz": 3.18}, "Pt": {"Vzz_1e21_V_per_m2": 31.1, "asymmetry": 0.33, "Vzz_axis": "along a"}, "Cu1": {"Vzz_1e21_V_per_m2": 4.38, "asymmetry": 0.26, "isotope": "63Cu", "quadrupole_coupling_size_MHz": 23.3, "highest_NQR_line_MHz": 11.8}, "Cu2": {"Vzz_1e21_V_per_m2": 4.41, "asymmetry": 0.06, "isotope": "63Cu", "quadrupole_coupling_size_MHz": 23.5, "highest_NQR_line_MHz": 11.7}, "Cu3": {"Vzz_1e21_V_per_m2": 4.08, "asymmetry": 0.03, "isotope": "63Cu", "quadrupole_coupling_size_MHz": 21.7, "highest_NQR_line_MHz": 10.9}}}, "ground_state": {"method": "r²SCAN", "program": "dft", "energy_above_hull_meV_per_atom": 35, "magnetic_order": "antiferromagnetic", "kind_of_order_is_decided_in_this_method": false}, "notes_on_the_results": {"notes": ["By Löwdin's projections in the DFT code, Pt's d orbitals hold 8.89 electrons, and dxy + dx²−y² − (dxz + dyz)/2 − dz² is −0.07, with z along the axis of Vzz. These counts move charge from anions to cations, so they compare only between sites with like neighbours, and to about 0.03 electron. A positive imbalance makes Vzz more positive, but uneven p orbitals, which aren't counted, often outweigh it.", "The gradient at Pt is what is left of large parts that cancel.", "At Zr1, Zr2, Zr3, Zr4, Cu1, Cu2 and Cu3, a coarser mesh of k-points may change the gradient by up to a quarter, or by 0.04 × 10²¹ V/m² where it is small.", "The remaining notes are on the crystal's structure and ground state.", "The magnetic order is undecided, since the lowest states are too close to rank with confidence. DFT often gives a metal weak moments that the real one lacks, so this one's may not be real."]}, "run_times": {"this_property": ["r²SCAN single point with electric field gradients (16 atoms, 640 k-points, spin-polarised): 4.2 min on 16 vCPUs (Intel Xeon).", "r²SCAN single point with electric field gradients on a coarser k-mesh as a check (16 atoms, 324 k-points, spin-polarised): 3.6 min on 16 vCPUs (Intel Xeon).", "r²SCAN single point (16 atoms, 324 k-points, spin-polarised): 3.9 min on 16 vCPUs (AMD EPYC).", "Together these used 3.1 vCPU-hours."]}}